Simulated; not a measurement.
{"formula": "CaAl2Si2O8", "space_group": "P-3c1", "property": "electronic permittivity and Born charges", "method": {"name": "HSE06 perturbation theory, with the ions held, on the structure from r²SCAN", "program": "dft", "known_error": "In our tests of HSE06 on 19 crystals without moments, the electronic permittivity was typically 2% from the measured one, and at worst 35% too low."}, "notes": ["The indices and the reflectance, at normal incidence, hold well below the gap and above the vibrations, and the polarisability is by Clausius and Mossotti's relation. A single permittivity is a mean over directions, and the single index and the reflectance follow from the mean electronic permittivity. The principal indices are listed lowest first, and the birefringence is their spread.", "Tensors have x along a and y in the plane of a and b, and a Born tensor is that of the atom at its site's listed position, with a row for each direction of the field. An element's sites are numbered in the structure's order.", "The structure's stability wasn't tested in HSE06.", "The remaining notes are on the crystal's structure and ground state.", "The gap in r²SCAN is typically 20 to 30% too narrow, by our tests."], "structure": {"cell": {"a": 5.111, "c": 14.725}, "sites": [["Ca", "2b", 0, 0, 0], ["Al", "4d", "1/3", "2/3", 0.1409], ["Si", "4d", "1/3", "2/3", 0.3641], ["O", "4d", "1/3", "2/3", 0.2565], ["O", "12g", 0.0135, 0.3908, 0.4034]], "relaxed_in": "r²SCAN", "starting_structure": "a calculated one from the Materials Project"}, "values": {"electronic_permittivity": 2.47, "refractive_index": 1.57, "principal_refractive_indices": [1.57, 1.57, 1.574], "birefringence": 0.005, "reflectance_below_the_gap": 0.049, "electronic_polarisability_Å3_per_formula_unit": 13.1, "electronic_permittivity_tensor": [[2.46, 0, 0], [0, 2.46, 0], [0, 0, 2.48]], "born_charges_e": [{"site": "Ca", "mean": 2.46, "tensor": [[2.45, -0.05, 0], [0.05, 2.45, 0], [0, 0, 2.47]]}, {"site": "Al", "mean": 2.69, "tensor": [[2.66, 0.07, 0], [-0.07, 2.66, 0], [0, 0, 2.74]]}, {"site": "Si", "mean": 3.08, "tensor": [[3.04, 0.03, 0], [-0.03, 3.04, 0], [0, 0, 3.14]]}, {"site": "O1", "mean": -1.71, "tensor": [[-1.2, 0, 0], [0, -1.2, 0], [0, 0, -2.74]]}, {"site": "O2", "mean": -1.76, "tensor": [[-2.01, -0.4, -0.06], [-0.41, -1.81, 0.31], [-0.08, 0.32, -1.46]]}]}, "measured": ["Measured on CaAl2Si2O8 (anorthite, P-1): refractive index 1.583 (at 589 nm, average over directions).", "Measured on CaAl2Si2O8 (anorthite, P-1): refractive index 1.585 (average index).", "Measured on CaAl2Si2O8 (anorthite, P-1): size of the birefringence 0.013 (at 589 nm, approximate value).", "Measured on CaAl2Si2O8 (anorthite, P-1): size of the birefringence 0.013 (single crystal, at 589 nm)."], "ground_state": {"method": "r²SCAN", "program": "dft", "energy_above_hull_meV_per_atom": 1, "magnetic_order": "none"}, "run_times": {"this_property": ["HSE06 single point (26 atoms, 9 k-points): 4 s on 16 vCPUs (AMD EPYC).", "HSE06 DFPT permittivity and Born charges with their ground state (26 atoms, 9 k-points, further k-points of its own for the field's response): 26 s on 16 vCPUs (AMD EPYC).", "Together these used 8.0 vCPU-minutes."]}}